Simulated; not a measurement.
{"formula": "FeSb3(PO4)6", "space_group": "R3", "property": "refractive index and optical absorption", "method": {"name": "r²SCAN+U by independent particles, moved to HSE06's gap, without excitons, local fields, phonons or spin–orbit coupling", "program": "dft", "known_error": "We have no test on magnets, and in our tests on 54 other crystals with direct gaps over 1.2 eV, it missed the refractive index measured below the gap by 3% on average."}, "notes": ["In a magnet one shift for all transitions is crude, and those within an ion's own shell, which colour many such crystals, are missing. If p, d or f levels of Sb form a band edge, spin–orbit coupling mixes them, which can brighten a weak or forbidden transition, though not one that parity forbids.", "The onsets share the error of HSE06's gap. In our tests on 44 magnetic insulators of 3d metals, HSE06 missed the measured gap, mostly an edge of absorption, by 0.7 eV on average, and was usually too wide.", "Coordinates of k are in the reciprocal axes of the conventional cell.", "The remaining notes are on the crystal's structure and ground state.", "In our tests on oxides, the gap in r²SCAN with a U missed measured ones by 0.5 eV on average, and was about as often too wide as too narrow.", "r²SCAN+U can choose the wrong magnetic order, or give one to a crystal that really has none."], "caution": "The crystal's structure or ground state is in some doubt; see the notes after the results.", "values": {"refractive_index_at_long_wavelengths": 1.66, "electronic_permittivity": 2.75, "refractive_index_at_589_nm": 1.68, "refractive_index_at_589_nm_by_polarisation": {"across c": 1.68, "along c": 1.67}, "birefringence_at_long_wavelengths": 0.011, "birefringence_at_589_nm": 0.013, "abbe_number": 46, "onset_of_direct_absorption_at_1_per_μm_eV": 4.78, "onset_above_band_gap_eV": 0.18, "onset_of_direct_absorption_at_10_per_μm_eV": 4.98, "direct_absorption_at_589_nm_per_μm": 0, "efficiency_of_an_ideal_solar_cell_0.5_μm_thick_by_direct_absorption_percent": 0.0}, "structure": {"cell": {"a": 8.322, "c": 22.278}, "sites": [["Fe", "3a", 0, 0, 0.0038], ["Sb", "3a", 0, 0, 0.2145], ["Sb", "3a", 0, 0, 0.5002], ["Sb", "3a", 0, 0, 0.7094], ["P", "9b", 0.0027, 0.2859, 0.1059], ["P", "9b", -0.002, 0.7128, 0.6087], ["O", "9b", 0.0808, 0.2189, 0.7601], ["O", "9b", 0.0805, 0.2206, 0.0576], ["O", "9b", -0.007, 0.8014, 0.5484], ["O", "9b", -0.0236, 0.8061, 0.2691], ["O", "9b", 0.1445, 0.46, 0.8337], ["O", "9b", 0.1991, 0.7534, 0.3251], ["O", "9b", 0.1898, 0.7521, 0.6222], ["O", "9b", 0.1297, 0.4972, 0.1153]], "relaxed_in": "r²SCAN+U (U = 2.5 eV on Fe)", "starting_structure": "a calculated one from the Materials Project"}, "ground_state": {"method": "r²SCAN+U", "program": "dft", "energy_above_hull_meV_per_atom": 0, "magnetic_order": "ferromagnetic", "kind_of_order_is_decided_in_this_method": false}, "notes_on_the_results": {"notes": ["Every transition is moved up by 1.21 eV, which makes the least direct gap 4.76 eV, as in HSE06. The band gap in HSE06 is 4.60 eV, and without a phonon or the flip of a spin nothing is absorbed between the two.", "The transition across r²SCAN+U's least direct gap, at a point near k = (0, 0, 0.74), is weak: its Kane energy 2|p|²/m is 0.04 eV, as a mean over polarisations (0.04 across c and 0.05 along c). That is summed over the 3 transitions within about 0.03 eV of the lowest. The first transition at that point whose mean Kane energy is 1 eV or more lies 2.10 eV higher.", "Up to 12 eV, the mean ε₂, smoothed, has peaks of 0.73 at 5.3 eV and 1.5 at 7.4 eV.", "The remaining notes are on the crystal's structure and ground state.", "The crystal's relaxation moved far from the starting structure.", "The magnetic order is undecided, since the lowest states are too close to rank with confidence. The spins lie 8.3 Å or more apart and hardly couple, so they would be paramagnetic at all but the lowest temperatures."]}, "run_times": {"this_property": ["HSE06 single point with band energies (34 atoms, 16 k-points, bands at 4 k-points, spin-polarised): 2.5 min on 16 vCPUs (AMD EPYC).", "r²SCAN+U single point with independent-particle optics, 2 runs (34 atoms, 108 k-points, spin-polarised): 81 s (1 k-point for the optics, 62 empty bands) and 43 min (103 empty bands) on 16 vCPUs (AMD EPYC).", "Together these used 12 vCPU-hours."]}}